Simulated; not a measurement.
{"film": "amorphous InGaZnO₄ (cooled at 3 K/ps)", "defect": "one added H", "method": "Plane-wave PAW DFT in VASP 6.6.1, with the potentials In_d, Ga_d_GW, Zn, O and H, at 450 eV, in a periodic amorphous cell of about 72 metal atoms, made self-consistent at the one k-point (¼, ¼, ¼). Each run begins with a rough one in PBEsol, which in a charged cell gives a BRMIX warning, as it starts from neutral atoms. Every run is a single point at a structure that r²SCAN relaxed in our DFT code, in a cell that a learned potential had quenched. A defect's structure is a minimum from a search about one site. It needn't be the lowest there, nor its charge the stable one. The cell has one defect for about 100 O, and a uniform background cancels any charge. Its O are matched to the perfect film's by the least movement, which also names any vacant site, and a distance from the defect is from the nearest of that site and its H. r²SCAN and LAK are meta-GGAs, and HSE06 is a screened hybrid. A shift is a core electron's binding energy, as XPS sees it, less its element's mean in the perfect cell. An initial-state shift has no hole, and is that of the depth of r²SCAN's 1s level, for the metals too. A shift with the hole comes from the cost in total energy of taking an electron from one atom's O 1s, In 3d, Ga 2p or Zn 2p shell and out of the cell, while the valence electrons relax, without spin, and the atoms and the other core electrons are held. That cost less the 1s level's depth is set against its mean over eight O, or two atoms of that metal, drawn at random from the perfect cell, and the difference is added to the initial-state shift. A defect's cell is aligned with the perfect one on the levels of the half of the atoms that lie furthest from the defect. The atoms described are any hydroxyl's O, the nearest metal to any H on metal and, where electrons are trapped, the nearby metal or pair of metals whose spheres gain most s electrons in r²SCAN. Beside an H, those must also match the metals that hold the electrons in our DFT code. If that leaves no O or no metal, the most changed one is added, which is that within 4 Å whose 1s level the defect moves most, up or down. In, Ga and Zn count as bonded to O within 2.65, 2.35 and 2.5 Å, and to H within 2.45, 2.2 and 2.25, and H to O within 1.3.", "film's_making": "The film is modelled by 8 cubic, periodic and stoichiometric cells of 168 atoms, with no surface and no hydrogen of their own. A learned potential cooled each from a melt, at 3 K/ps from 1,900 to 700 K, at no pressure. r²SCAN relaxed the cells to zero pressure, though a cube keeps a shear stress of about 1 GPa, and aged them: it put a vacancy (neutral, and +2) or a proton at each O, or a hydride beside each metal atom, relaxed, undid that and relaxed again, and kept any form that was over 0.04 eV lower with no O–O or metal–metal bond. A wider search can still find lower ones. A sputtered or ALD film isn't made so, and its structure may differ.", "known_errors": "An initial-state shift can have the wrong sign beside a defect: in our first 450 or so defects, r²SCAN's hole added 0.4 to 1.0 eV at a hydroxyl, and took 0.3 to 1.0 eV from a metal with trapped electrons, 0.2 ± 0.1 from a hydride's metal and 0.1 ± 0.2 from an O beside a vacancy. Beside a charged defect that was alone, with no free carriers, the shifts would be roughly 0.2 eV higher for each positive charge and lower for each negative one, which can be 100% of them, and that isn't added. The few drawn atoms leave the zero of the shifts with a hole unsure by about 0.04 eV, or 8% of a shift of 0.5 eV. In five defects' cells, a cutoff of 600 eV or four k-points moved r²SCAN's shifts by at most 0.01 eV, or 2% of their mean size. Between gases, such shifts were within about 5% of those of PySCF with all electrons, though each metal had only two or three gases. No larger cell was tried, and no second code has repeated a film.", "lab_check": "Against hydroxyls' measured O 1s shifts in eight crystalline hydroxides and oxyhydroxides, r²SCAN's were 14% (0.16 eV) off on average, mostly too small, which passes our bar of 25%. LAK's and HSE06's were 12% off. In amorphous InGaZnO₄, ZnGa₂O₄ and ZnAl₂O₄, seven separations of O 1s from a metal's line, less the same in that metal's own oxide, were 92% (0.23 eV) off in r²SCAN, which misses that bar, though the sources themselves scatter by 0.1 to 0.3 eV. The shifts of metal–metal bonds in GaSe and InSe had the right sign and were 33% too small, but are too few for a test. No shift at a vacancy or a hydride was checked.", "series": "XPS shifts: added H atoms in amorphous InGaZnO₄ (cooled at 3 K/ps)", "cell": {"name": "cell 5, site 127", "atoms_with_no_defect": "In24 Ga24 Zn24 O96", "side_Å": 12.88, "film's_density_g/cm³": 5.88}, "charge": "+1", "hydrogen_is": "a hydroxyl", "atoms_within_4_Å_of_the_defect_or_described_below,_by_their_numbers_in_this_cell,_xyz_in_Å": "H 168: 0.00 0.00 0.00; O 157: 0.79 0.60 0.06; O 127: -1.44 -1.06 -0.13; Ga 35: 0.08 2.22 0.62; Ga 24: 2.13 0.05 -1.51; O 76: 1.39 -1.65 -1.52; O 114: -1.73 1.83 0.85; O 129: -0.64 -0.56 2.64; In 8: -0.75 -2.02 -1.83; In 17: -1.21 -2.45 1.38; In 18: 1.52 0.20 2.70; O 154: 1.29 1.22 -2.61; O 156: 0.49 1.99 2.43; Ga 28: -1.90 0.81 2.43; O 88: 2.33 -1.39 1.70; Zn 52: -3.25 -0.44 0.01; O 164: -1.30 -0.34 -3.06; O 119: 3.64 0.43 -0.62; Ga 39: 0.12 0.47 -3.77; O 134: -0.62 -3.76 -0.29; O 103: -3.38 -0.20 1.94; O 89: -3.50 1.05 -1.42; O 120: 0.08 3.96 0.11", "atoms": [{"line": "O 1s of atom 157", "is": "a hydroxyl's O", "neighbours_(and_how_many_O_each_metal_has)": "Ga at 1.85 Å (4 O), Ga at 2.14 Å (5 O); H at 0.992 Å", "from_the_defect_Å": 0.99, "in_the_perfect_film": "Ga at 1.79 Å (4 O), Ga at 1.84 Å (4 O), In at 2.23 Å (6 O)", "moved_from_there_Å": 0.47, "initial-state_shift_in_r²SCAN_eV": 0.79, "of_which_the_change_from_the_perfect_film_eV": 1.06, "shift_with_the_hole_eV": {"r²SCAN": 1.44, "LAK": 1.57, "HSE06": 1.45}}, {"line": "Ga 2p of atom 24", "is": "the most changed metal within 4 Å", "neighbours": "O at 1.80, 1.81, 1.85, 2.14 and 2.23 Å; nearest metal Ga at 3.05 Å", "from_the_defect_Å": 2.61, "in_the_perfect_film": "O at 1.82, 1.82, 1.84 and 1.87 Å; nearest metal Zn at 2.99 Å", "moved_from_there_Å": 0.51, "initial-state_shift_in_r²SCAN_eV": -0.26, "of_which_the_change_from_the_perfect_film_eV": 0.3, "shift_with_the_hole_eV": {"r²SCAN": -0.27, "LAK": -0.23, "HSE06": -0.29}}], "other_atoms_within_4_Å": {"columns": "the atom (and its neighbours), its distance from the defect in Å, its initial-state shift in r²SCAN, and the change in that from the perfect film, in eV", "rows": ["O 127 (In2Zn) 1.79 -0.01 0.47", "Ga 35 (4 O) 2.31 0.51 0.28", "O 76 (In2Ga) 2.64 0.11 0.07", "O 114 (Ga3) 2.66 0.47 0.14", "O 129 (In3Ga) 2.77 0.44 0.13", "In 8 (6 O) 2.83 -0.06 0.13", "In 17 (5 O) 3.06 0.22 0.23", "In 18 (5 O, was 6 O) 3.10 0.19 0.30", "O 154 (Ga2Zn) 3.16 -0.15 -0.01", "O 156 (InGa2) 3.18 0.64 0.18", "Ga 28 (4 O) 3.19 0.06 0.07", "O 88 (InGaZn) 3.20 0.09 0.25", "Zn 52 (4 O) 3.28 0.27 0.20", "O 164 (InGaZn) 3.34 0.06 0.06", "O 119 (InGaZn2) 3.71 -0.59 0.03", "Ga 39 (4 O) 3.80 -0.17 -0.01", "O 134 (In4) 3.82 0.12 0.09", "O 103 (InGaZn) 3.90 -0.46 0.08", "O 89 (GaZn3) 3.93 0.27 0.07", "O 120 (InGaZn2) 3.96 0.63 0.01"]}, "initial-state_shifts_in_r²SCAN_of_the_cell's_95_O_other_than_a_hydroxyl's": {"mean_change_from_the_perfect_film_of_the_13_within_4_Å_eV": 0.12, "greatest_eV": {"here": 0.82, "at_the_same_sites_in_the_perfect_film": 0.79}, "number_over_+0.8_eV": {"here": 1, "at_the_same_sites_in_the_perfect_film": 0}}, "rough_addition_to_the_shifts_beside_the_defect_if_it_were_alone,_with_no_background_or_free_carriers,_as_a_point_charge_in_the_film's_calculated_static_permittivity_eV": 0.2, "mean_seconds_for_one_hole_on_16_vCPUs,_with_the_last_two_starting_from_r²SCAN's_orbitals": {"the start in PBEsol": 244, "r²SCAN": 456, "LAK": 492, "HSE06": 2848}, "run_times": ["r²SCAN ground state, with core levels and field gradients, in VASP, 2 runs (168 to 169 atoms): 723 to 863 s each on 16 vCPUs (AMD EPYC).", "single points with a core hole in r²SCAN, then LAK, then HSE06, in VASP, 2 runs (169 atoms): 3,776 to 4,307 s each on 16 vCPUs (AMD EPYC).", "LAK ground state, with core levels and field gradients, in VASP (169 atoms): 715 s on 16 vCPUs (Intel Xeon).", "HSE06 ground state, with core levels and field gradients, in VASP (169 atoms): 2,781 s on 16 vCPUs (Intel Xeon)."]}